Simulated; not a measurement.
{"formula": "HgInAsSe", "space_group": "R3m", "property": "Seebeck coefficient against doping and temperature", "of": {"carriers": "electrons"}, "method": {"name": "Boltzmann equation at a constant relaxation time, on r²SCAN's bands with spin–orbit coupling and without rVV10", "program": "The DFT code and BoltzTraP2 26.3.1", "known_error": "In our tests on six undoped semimetals at 300 K, it had the wrong sign in four, and missed the measured coefficients by 9 to 177 μV/K. In later tests with the DFT code on ScAs and WSi₂, whose bands overlap by over 1 eV, it had the right signs, and missed their small coefficients by up to 7 μV/K. In our tests on 18 doped crystals with gaps under 1 eV in r²SCAN, it missed 76 measured coefficients by 24 μV/K in the median, and nine in ten by under 100."}, "notes": ["BoltzTraP2 interpolated the bands from 219 k-points that symmetry leaves distinct, and misses further points near the edges by about 6 meV.", "The undoped values hang on the gap, and the coefficient above all on the assumption that electrons and holes have the same relaxation time.", "Each mass is that of one parabolic band with as many electrons and the same conductivity or Seebeck coefficient. Those are of the electrons alone, and count the undoped crystal's own among them.", "The values without an axis are for grains of all orientations side by side.", "While one sign of carrier conducts, the coefficient depends on how the relaxation time changes with energy, and not on its length. The second set of values has scattering in proportion to the density of states, which in doped crystals missed measurements by more, nearly always falling short, and sometimes had the wrong sign.", "Doping only moves the Fermi level in the static crystal's bands, which is crude at 10²¹ per cm³. Phonon drag and polarons are left out, and whether the crystal can be so doped or so heated isn't calculated."], "caution": "Some of these results are doubtful; see the notes after them.", "structure": {"cell": {"a": 4.311, "c": 21.274}, "sites": [["Hg", "3a", 0, 0, 0], ["In", "3a", 0, 0, 0.4926], ["As", "3a", 0, 0, 0.1207], ["Se", "3a", 0, 0, 0.6159]], "relaxed_in": "r²SCAN+rVV10", "starting_structure": "a calculated one, made by putting other elements into a structure from the Materials Project or the Crystallography Open Database and relaxing it with the learned potential PET-OMat"}, "values": {"net_doping_per_cm3": [1e+18, 1e+19, 1e+20, 1e+21], "seebeck_coefficient_microvolt_per_K": {"300 K": [-93, -44, null, null], "600 K": [-71, -81, null, null], "900 K": [-57, -85, null, null]}, "seebeck_coefficient_with_scattering_by_density_of_states_microvolt_per_K": {"300 K": [-75, -7, null, null], "600 K": [-66, -24, null, null], "900 K": [-56, -37, null, null]}, "seebeck_coefficient_by_axis_microvolt_per_K": {"a": {"300 K": [-85, -41, null, null], "600 K": [-59, -76, null, null], "900 K": [-44, -76, null, null]}, "c": {"300 K": [-116, -49, null, null], "600 K": [-100, -92, null, null], "900 K": [-87, -103, null, null]}}, "conductivity_over_relaxation_time_1e18_per_ohm_m_s": {"300 K": [0.63, 3.0, null, null], "600 K": [1.5, 2.9, null, null], "900 K": [2.7, 3.5, null, null]}, "conductivity_over_relaxation_time_by_axis_1e18_per_ohm_m_s": {"a": {"300 K": [0.7, 3.0, null, null], "600 K": [1.6, 3.0, null, null], "900 K": [2.8, 3.5, null, null]}, "c": {"300 K": [0.49, 2.9, null, null], "600 K": [1.3, 2.8, null, null], "900 K": [2.5, 3.4, null, null]}}, "undoped_seebeck_coefficient_microvolt_per_K": {"300 K": -70, "600 K": -61, "900 K": -52}, "undoped_seebeck_coefficient_with_scattering_by_density_of_states_microvolt_per_K": {"300 K": -101, "600 K": -72, "900 K": -58}, "undoped_seebeck_coefficient_by_axis_microvolt_per_K": {"a": {"300 K": -59, "600 K": -48, "900 K": -38}, "c": {"300 K": -104, "600 K": -94, "900 K": -84}}, "undoped_conductivity_over_relaxation_time_1e18_per_ohm_m_s": {"300 K": 0.46, "600 K": 1.4, "900 K": 2.6}, "undoped_conductivity_over_relaxation_time_by_axis_1e18_per_ohm_m_s": {"a": {"300 K": 0.53, "600 K": 1.5, "900 K": 2.7}, "c": {"300 K": 0.33, "600 K": 1.2, "900 K": 2.4}}, "undoped_carriers_of_each_sign_per_cm3": {"300 K": 8.9e+17, "600 K": 3.5e+18, "900 K": 8.3e+18}, "fermi_level_above_the_conduction_band_bottom_eV": {"300 K": [0.06, 0.23, null, null], "600 K": [0.11, 0.22, null, null], "900 K": [0.16, 0.23, null, null]}, "conductivity_mass_in_electron_masses": {"300 K": [0.065, 0.095, null, null], "600 K": [0.084, 0.1, null, null], "900 K": [0.11, 0.12, null, null]}, "seebeck_mass_in_electron_masses": {"300 K": [0.056, 0.068, null, null], "600 K": [0.063, 0.072, null, null], "900 K": [0.075, 0.081, null, null]}, "highest_power_factor_over_relaxation_time_1e10_W_per_m_K2_s": {"300 K": 0.7, "600 K": 2.0, "900 K": 4.1}, "doping_at_that_power_factor_per_cm3": {"300 K": 3e+18, "600 K": 2e+19, "900 K": 6e+19}, "seebeck_coefficient_at_that_power_factor_microvolt_per_K": {"300 K": -81, "600 K": -69, "900 K": -66}, "gap_of_these_bands_eV": 0.0}, "ground_state": {"method": "r²SCAN+rVV10", "program": "dft", "energy_above_hull_meV_per_atom": 24, "magnetic_order": "none"}, "notes_on_the_results": {"notes": ["The undoped crystal's own electrons and holes change the coefficient by 10 μV/K or more up to 10¹⁸ per cm³ at 300 K, up to 10¹⁸ at 600 K and up to 10¹⁹ at 900 K, and the second set's often at heavier doping and lower temperature too. Those values hang on the gap, and on giving electrons and holes the same relaxation time. r²SCAN can close a real gap.", "The bands have next to no gap or overlap, against a gap or overlap of under 0.05 eV without spin–orbit coupling. A narrow gap or an overlap can change much with the method, and these results with it.", "Within 0.3 eV of their bottom, the conduction bands have minima at Γ (one valley).", "If the real crystal has a gap, even HSE06 may leave it too narrow or closed, since the structure was relaxed without one, which can move the bonds that set it.", "A null Seebeck coefficient at one doping is where the Fermi level would lie over 0.5 eV beyond the gap, which wasn't calculated.", "The highest power factor is sought among the dopings of 10¹⁷ to 10²¹ per cm³ that give the coefficient the carriers' own sign, and leave the Fermi level within 0.5 eV of the gap. At 900 K it is still rising at one of those limits. At 300, 600 and 900 K its coefficient is under 100 μV/K in size, so the carriers' own conduction of heat would leave a poor thermoelectric.", "The remaining notes are on the crystal's structure and ground state.", "The ground state's bands, in r²SCAN+rVV10, touch or overlap only slightly, and that functional can close a real gap."]}, "run_times": {"this_property": ["r²SCAN single point, 2 runs (4 atoms): 4 s (108 k-points) and 31 s (2,048 k-points) on 4 vCPUs (AMD EPYC).", "r²SCAN single point with band energies, 2 runs (4 atoms, 500 k-points): 13 s (bands at 3 k-points) and 22 s (bands at 213 k-points) on 4 vCPUs (AMD EPYC).", "r²SCAN single point with band energies (4 atoms, 500 k-points, bands at 663 k-points): 14 s on 16 vCPUs (AMD EPYC).", "r²SCAN+SOC single point with band energies, 4 runs (4 atoms, 500 k-points): from 9 s (bands at 26 k-points) to 17 s (bands at 48 k-points) on 16 vCPUs (AMD EPYC), summing to 54 s.", "BoltzTraP2, band interpolation and Boltzmann transport (4 atoms, 10 bands, 219 irreducible k-points): 15 s on 4 vCPUs (AMD EPYC).", "BoltzTraP2, band interpolation and search for valleys (4 atoms, 10 bands, 219 irreducible k-points): 12 s on 4 vCPUs (AMD EPYC).", "Together these used 25 vCPU-minutes."]}}